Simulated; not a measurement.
{"formula": "C28H18Br4CuF2N2O2", "space_group": "C2", "property": "electric field gradients and quadrupole couplings", "method": {"name": "r²SCAN+rVV10", "program": "dft", "known_error": "In our tests on 74 crystals, none a known magnet or with a U, 83 quadrupole couplings lay typically 10% from the measured ones, but small ones can be far off, and in four salts with nearly degenerate d orbitals Fe's Mössbauer splittings were mostly 1.6 to 3 times too large."}, "notes": ["The gradients are for atoms at rest. Vzz is the tensor's principal value of largest size. A coupling is the size of eQVzz/h, for the isotope's tabulated quadrupole moment Q (Stone, IAEA, INDC(NDS)-0833, 2021). A site's number counts its element's sites in the structure's order.", "The gradients are those of the magnetic state, whose order, uneven filling of the orbitals or slight distortion can give a site a gradient or an asymmetry that the structure's symmetry forbids. Where it makes a site's atoms differ, the largest is given. An NQR line leaves out the hyperfine field of that order, which would split it.", "Our tests had no ²H, and no ¹⁴N in a molecule. Where water or a CH₃, NH₃ or NH₄ group turns, a measured coupling is an average, and can be far smaller.", "The remaining notes are on the crystal's structure and ground state.", "Without a U, the gap in r²SCAN+rVV10 of a compound with moments on an open d shell can be several times too narrow.", "r²SCAN+rVV10 can choose the wrong magnetic order, or give one to a crystal that really has none."], "caution": "Some of these results are doubtful; see the notes after them.", "structure": {"cell": {"a": 14.7, "b": 9.147, "c": 11.233, "beta": 122.2}, "sites": [["N", "4c", 0.0324, -0.0055, 0.8616], ["H", "4c", -0.0033, 0.5947, 0.6436], ["H", "4c", 0.019, 0.9262, 0.3431], ["H", "4c", 0.0442, 0.7455, 0.1186], ["H", "4c", 0.0862, 0.0795, 0.3303], ["H", "4c", 0.0854, 0.3333, 0.4784], ["H", "4c", 0.139, 0.9028, 0.819], ["H", "4c", 0.1816, 0.3557, 0.0299], ["H", "4c", 0.1964, 0.5999, 0.1449], ["H", "4c", 0.2369, 0.4842, 0.5071], ["Cu", "2a", 0, 0.066, 0], ["C", "4c", 0.0534, 0.9719, 0.2851], ["C", "4c", 0.0739, 0.5626, 0.7338], ["C", "4c", 0.0805, 0.4643, 0.8335], ["C", "4c", 0.1253, 0.7669, 0.2062], ["C", "4c", 0.1284, 0.9569, 0.8976], ["C", "4c", 0.1434, 0.877, 0.3021], ["C", "4c", 0.1678, 0.6166, 0.7514], ["C", "4c", 0.1669, 0.3167, 0.5665], ["C", "4c", 0.1782, 0.4279, 0.9509], ["C", "4c", 0.2098, 0.6841, 0.2203], ["C", "4c", 0.1877, 0.2121, 0.6667], ["C", "4c", 0.2261, 0.9851, 0.0298], ["C", "4c", 0.2285, 0.0765, 0.1345], ["C", "4c", 0.2477, 0.8994, 0.4166], ["O", "4c", 0.144, 0.1247, 0.1286], ["Br", "4c", 0.0466, 0.3778, 0.1948], ["Br", "4c", 0.1635, 0.7486, 0.6182], ["F", "4c", 0.1042, 0.1347, 0.6532]], "relaxed_in": "r²SCAN+rVV10", "starting_structure": "a measured one from the Crystallography Open Database"}, "values": {"sites": {"N": {"Vzz_1e21_V_per_m2": -4.78, "asymmetry": 0.33, "isotope": "14N", "quadrupole_coupling_size_MHz": 2.36, "highest_NQR_line_MHz": 1.97}, "H1": {"Vzz_1e21_V_per_m2": 2.81, "asymmetry": 0.06, "isotope": "2H", "quadrupole_coupling_size_MHz": 0.194, "highest_NQR_line_MHz": 0.149}, "H2": {"Vzz_1e21_V_per_m2": 2.6, "asymmetry": 0.09, "isotope": "2H", "quadrupole_coupling_size_MHz": 0.179, "highest_NQR_line_MHz": 0.138}, "H3": {"Vzz_1e21_V_per_m2": 2.89, "asymmetry": 0.07, "isotope": "2H", "quadrupole_coupling_size_MHz": 0.199, "highest_NQR_line_MHz": 0.153}, "H4": {"Vzz_1e21_V_per_m2": 2.65, "asymmetry": 0.07, "isotope": "2H", "quadrupole_coupling_size_MHz": 0.183, "highest_NQR_line_MHz": 0.14}, "H5": {"Vzz_1e21_V_per_m2": 2.89, "asymmetry": 0.06, "isotope": "2H", "quadrupole_coupling_size_MHz": 0.2, "highest_NQR_line_MHz": 0.153}, "H6": {"Vzz_1e21_V_per_m2": 2.61, "asymmetry": 0.09, "isotope": "2H", "quadrupole_coupling_size_MHz": 0.18, "highest_NQR_line_MHz": 0.139}, "H7": {"Vzz_1e21_V_per_m2": 2.79, "asymmetry": 0.07, "isotope": "2H", "quadrupole_coupling_size_MHz": 0.193, "highest_NQR_line_MHz": 0.148}, "H8": {"Vzz_1e21_V_per_m2": 2.9, "asymmetry": 0.07, "isotope": "2H", "quadrupole_coupling_size_MHz": 0.201, "highest_NQR_line_MHz": 0.154}, "H9": {"Vzz_1e21_V_per_m2": 2.83, "asymmetry": 0.07, "isotope": "2H", "quadrupole_coupling_size_MHz": 0.196, "highest_NQR_line_MHz": 0.15}, "Cu": {"Vzz_1e21_V_per_m2": 8.03, "asymmetry": 0.81, "Vzz_axis": "at 22° to its shortest bond (to O)", "isotope": "63Cu", "quadrupole_coupling_size_MHz": 42.7, "highest_NQR_line_MHz": 23.6}, "C1": {"Vzz_1e21_V_per_m2": 2.78, "asymmetry": 0.37}, "C2": {"Vzz_1e21_V_per_m2": 2.55, "asymmetry": 0.19}, "C3": {"Vzz_1e21_V_per_m2": 2.78, "asymmetry": 0.99}, "C4": {"Vzz_1e21_V_per_m2": 2.62, "asymmetry": 0.11}, "C5": {"Vzz_1e21_V_per_m2": 3.72, "asymmetry": 0.29}, "C6": {"Vzz_1e21_V_per_m2": 2.31, "asymmetry": 0.51}, "C7": {"Vzz_1e21_V_per_m2": 3.24, "asymmetry": 0.76}, "C8": {"Vzz_1e21_V_per_m2": 2.31, "asymmetry": 0.2}, "C9": {"Vzz_1e21_V_per_m2": 2.63, "asymmetry": 0.09}, "C10": {"Vzz_1e21_V_per_m2": 2.33, "asymmetry": 0.16}, "C11": {"Vzz_1e21_V_per_m2": -4.41, "asymmetry": 0.87}, "C12": {"Vzz_1e21_V_per_m2": 1.24, "asymmetry": 0.62}, "C13": {"Vzz_1e21_V_per_m2": 2.34, "asymmetry": 0.97}, "C14": {"Vzz_1e21_V_per_m2": 2.72, "asymmetry": 0.06}, "O": {"Vzz_1e21_V_per_m2": 12.1, "asymmetry": 0.6, "isotope": "17O", "quadrupole_coupling_size_MHz": 7.5, "highest_NQR_line_MHz": 2.12}, "Br1": {"Vzz_1e21_V_per_m2": 76.7, "asymmetry": 0.08, "isotope": "79Br", "quadrupole_coupling_size_MHz": 572, "highest_NQR_line_MHz": 286}, "Br2": {"Vzz_1e21_V_per_m2": 74.5, "asymmetry": 0.15, "isotope": "79Br", "quadrupole_coupling_size_MHz": 556, "highest_NQR_line_MHz": 279}, "F": {"Vzz_1e21_V_per_m2": 27.4, "asymmetry": 0.16}}}, "ground_state": {"method": "r²SCAN+rVV10", "program": "dft", "energy_above_hull_meV_per_atom": 310, "magnetic_order": "ferromagnetic", "kind_of_order_is_decided_in_this_method": false}, "notes_on_the_results": {"notes": ["By Löwdin's projections, Cu's d orbitals hold 9.32 electrons, and dxy + dx²−y² − (dxz + dyz)/2 − dz² is +0.33, with z along the axis of Vzz. These counts move charge from anions to cations, so they compare only between sites with like neighbours, and to about 0.03 electron. A positive imbalance makes Vzz more positive, but uneven p orbitals, which aren't counted, often outweigh it.", "Where the asymmetry is near 1, Vzz's sign and axis say little.", "The remaining notes are on the crystal's structure and ground state.", "Its volume ends 6% smaller than in the measured structure from which it began. The calculation leaves out thermal and zero-point expansion.", "The magnetic order is undecided, since the lowest states are too close to rank with confidence. The spins lie 8.7 Å or more apart and hardly couple, so they would be paramagnetic at all but the lowest temperatures."]}, "run_times": {"this_property": ["r²SCAN+rVV10 single point with electric field gradients (57 atoms, 64 k-points, spin-polarised): 88 s on 16 vCPUs (AMD EPYC).", "r²SCAN+rVV10 single point (57 atoms, 64 k-points, spin-polarised): 4.5 min on 16 vCPUs (Intel Xeon).", "Together these used 95 vCPU-minutes."]}}